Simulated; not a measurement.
{"formula": "Sr6La3Cu3Ti3O20", "space_group": "Cm", "property": "electric field gradients and quadrupole couplings", "method": {"name": "r²SCAN", "program": "dft", "known_error": "In our tests on 74 crystals, none a known magnet or with a U, 83 quadrupole couplings lay typically 10% from the measured ones, but small ones can be far off, and in four salts with nearly degenerate d orbitals Fe's Mössbauer splittings were mostly 1.6 to 3 times too large."}, "notes": ["The gradients are for atoms at rest. Vzz is the tensor's principal value of largest size. A coupling is the size of eQVzz/h, for the isotope's tabulated quadrupole moment Q (Stone, IAEA, INDC(NDS)-0833, 2021). A site's number counts its element's sites in the structure's order.", "The gradients are those of the magnetic state, whose order, uneven filling of the orbitals or slight distortion can give a site a gradient or an asymmetry that the structure's symmetry forbids. Where it makes a site's atoms differ, the largest is given. An NQR line leaves out the hyperfine field of that order, which would split it.", "The remaining notes are on the crystal's structure and ground state.", "r²SCAN can choose the wrong magnetic order, or give one to a crystal that really has none."], "caution": "Some of these results are doubtful; see the notes after them.", "values": {"sites": {"Sr1": {"Vzz_1e21_V_per_m2": 3.45, "asymmetry": 0.31, "isotope": "87Sr", "quadrupole_coupling_size_MHz": 25.4, "highest_NQR_line_MHz": 4.2}, "Sr2": {"Vzz_1e21_V_per_m2": -3.95, "asymmetry": 0.32, "isotope": "87Sr", "quadrupole_coupling_size_MHz": 29.1, "highest_NQR_line_MHz": 4.82}, "Sr3": {"Vzz_1e21_V_per_m2": -4.08, "asymmetry": 0.04, "isotope": "87Sr", "quadrupole_coupling_size_MHz": 30.1, "highest_NQR_line_MHz": 5.01}, "Sr4": {"Vzz_1e21_V_per_m2": -7.61, "asymmetry": 0.21, "isotope": "87Sr", "quadrupole_coupling_size_MHz": 56.1, "highest_NQR_line_MHz": 9.32}, "Sr5": {"Vzz_1e21_V_per_m2": -4.83, "asymmetry": 0.66, "isotope": "87Sr", "quadrupole_coupling_size_MHz": 35.7, "highest_NQR_line_MHz": 5.72}, "Sr6": {"Vzz_1e21_V_per_m2": -7.66, "asymmetry": 0.07, "isotope": "87Sr", "quadrupole_coupling_size_MHz": 56.5, "highest_NQR_line_MHz": 9.41}, "La1": {"Vzz_1e21_V_per_m2": -8.13, "asymmetry": 0.37, "isotope": "139La", "quadrupole_coupling_size_MHz": 40.5, "highest_NQR_line_MHz": 8.55}, "La2": {"Vzz_1e21_V_per_m2": -15.2, "asymmetry": 0.07, "isotope": "139La", "quadrupole_coupling_size_MHz": 75.9, "highest_NQR_line_MHz": 16.3}, "La3": {"Vzz_1e21_V_per_m2": -8.12, "asymmetry": 0.28, "isotope": "139La", "quadrupole_coupling_size_MHz": 40.4, "highest_NQR_line_MHz": 8.6}, "Cu1": {"Vzz_1e21_V_per_m2": -2.75, "asymmetry": 0.7, "Vzz_axis": "along c (towards a neighbouring O)", "isotope": "63Cu", "quadrupole_coupling_size_MHz": 14.6, "highest_NQR_line_MHz": 7.9}, "Cu2": {"Vzz_1e21_V_per_m2": -10.2, "asymmetry": 0.06, "Vzz_axis": "at 89° to its shortest bond (to O)", "isotope": "63Cu", "quadrupole_coupling_size_MHz": 54.1, "highest_NQR_line_MHz": 27.1}, "Cu3": {"Vzz_1e21_V_per_m2": -8.3, "asymmetry": 0.13, "Vzz_axis": "at 90° to its shortest bond (to O)", "isotope": "63Cu", "quadrupole_coupling_size_MHz": 44.2, "highest_NQR_line_MHz": 22.1}, "Ti1": {"Vzz_1e21_V_per_m2": 0.41, "asymmetry": 0.67, "isotope": "49Ti", "quadrupole_coupling_size_MHz": 2.47, "highest_NQR_line_MHz": 0.505}, "Ti2": {"Vzz_1e21_V_per_m2": -2.16, "asymmetry": 1.0, "isotope": "49Ti", "quadrupole_coupling_size_MHz": 12.9, "highest_NQR_line_MHz": 2.47}, "Ti3": {"Vzz_1e21_V_per_m2": -0.99, "asymmetry": 0.84, "isotope": "49Ti", "quadrupole_coupling_size_MHz": 5.94, "highest_NQR_line_MHz": 1.18}, "O1": {"Vzz_1e21_V_per_m2": 11.6, "asymmetry": 0.43, "isotope": "17O", "quadrupole_coupling_size_MHz": 7.2, "highest_NQR_line_MHz": 2.09}, "O2": {"Vzz_1e21_V_per_m2": 1.52, "asymmetry": 0.41, "isotope": "17O", "quadrupole_coupling_size_MHz": 0.944, "highest_NQR_line_MHz": 0.274}, "O3": {"Vzz_1e21_V_per_m2": 1.18, "asymmetry": 0.47, "isotope": "17O", "quadrupole_coupling_size_MHz": 0.729, "highest_NQR_line_MHz": 0.21}, "O4": {"Vzz_1e21_V_per_m2": -1.39, "asymmetry": 0.59, "isotope": "17O", "quadrupole_coupling_size_MHz": 0.863, "highest_NQR_line_MHz": 0.244}, "O5": {"Vzz_1e21_V_per_m2": 4.72, "asymmetry": 0.09, "isotope": "17O", "quadrupole_coupling_size_MHz": 2.92, "highest_NQR_line_MHz": 0.876}, "O6": {"Vzz_1e21_V_per_m2": -0.77, "asymmetry": 0.28, "isotope": "17O", "quadrupole_coupling_size_MHz": 0.48, "highest_NQR_line_MHz": 0.142}, "O7": {"Vzz_1e21_V_per_m2": 4.09, "asymmetry": 0.04, "isotope": "17O", "quadrupole_coupling_size_MHz": 2.53, "highest_NQR_line_MHz": 0.76}, "O8": {"Vzz_1e21_V_per_m2": 13.7, "asymmetry": 0.13, "isotope": "17O", "quadrupole_coupling_size_MHz": 8.45, "highest_NQR_line_MHz": 2.53}, "O9": {"Vzz_1e21_V_per_m2": 5.96, "asymmetry": 0.17, "isotope": "17O", "quadrupole_coupling_size_MHz": 3.69, "highest_NQR_line_MHz": 1.1}, "O10": {"Vzz_1e21_V_per_m2": 5.19, "asymmetry": 0.43, "isotope": "17O", "quadrupole_coupling_size_MHz": 3.21, "highest_NQR_line_MHz": 0.932}, "O11": {"Vzz_1e21_V_per_m2": -1.67, "asymmetry": 1.0, "isotope": "17O", "quadrupole_coupling_size_MHz": 1.03, "highest_NQR_line_MHz": 0.273}, "O12": {"Vzz_1e21_V_per_m2": 4.41, "asymmetry": 0.21, "isotope": "17O", "quadrupole_coupling_size_MHz": 2.73, "highest_NQR_line_MHz": 0.812}, "O13": {"Vzz_1e21_V_per_m2": 4.42, "asymmetry": 0.25, "isotope": "17O", "quadrupole_coupling_size_MHz": 2.73, "highest_NQR_line_MHz": 0.81}, "O14": {"Vzz_1e21_V_per_m2": -1.67, "asymmetry": 0.73, "isotope": "17O", "quadrupole_coupling_size_MHz": 1.03, "highest_NQR_line_MHz": 0.285}, "O15": {"Vzz_1e21_V_per_m2": -0.75, "asymmetry": 0.16, "isotope": "17O", "quadrupole_coupling_size_MHz": 0.465, "highest_NQR_line_MHz": 0.139}, "O16": {"Vzz_1e21_V_per_m2": 0.87, "asymmetry": 0.01, "isotope": "17O", "quadrupole_coupling_size_MHz": 0.536, "highest_NQR_line_MHz": 0.161}, "O17": {"Vzz_1e21_V_per_m2": -1.34, "asymmetry": 0.3, "isotope": "17O", "quadrupole_coupling_size_MHz": 0.828, "highest_NQR_line_MHz": 0.244}, "O18": {"Vzz_1e21_V_per_m2": 13.1, "asymmetry": 0.13, "isotope": "17O", "quadrupole_coupling_size_MHz": 8.12, "highest_NQR_line_MHz": 2.43}, "O19": {"Vzz_1e21_V_per_m2": 1.13, "asymmetry": 0.9, "isotope": "17O", "quadrupole_coupling_size_MHz": 0.697, "highest_NQR_line_MHz": 0.187}, "O20": {"Vzz_1e21_V_per_m2": 11.9, "asymmetry": 0.34, "isotope": "17O", "quadrupole_coupling_size_MHz": 7.39, "highest_NQR_line_MHz": 2.17}}}, "structure": {"cell": {"a": 20.599, "b": 3.882, "c": 11.622, "beta": 100.82}, "sites": [["Sr", "2a", 0, 0, 0], ["Sr", "2a", 0.0018, 0, 0.3234], ["Sr", "2a", 0.0059, 0, 0.6683], ["Sr", "2a", 0.1835, 0, 0.4046], ["Sr", "2a", 0.187, 0, 0.7069], ["Sr", "2a", 0.8221, 0, 0.9427], ["La", "2a", 0.1877, 0, 0.0626], ["La", "2a", 0.8244, 0, 0.5928], ["La", "2a", 0.8257, 0, 0.2778], ["Cu", "2a", 0.4062, 0, 0.1335], ["Cu", "2a", 0.4147, 0, 0.4674], ["Cu", "2a", 0.5953, 0, 0.5277], ["Ti", "2a", 0.4073, 0, 0.7986], ["Ti", "2a", 0.5979, 0, 0.2001], ["Ti", "2a", 0.6019, 0, 0.8592], ["O", "2a", 0.0867, 0, 0.5253], ["O", "2a", 0.104, 0, 0.1952], ["O", "2a", 0.1039, 0, 0.8676], ["O", "2a", 0.3029, 0, 0.4277], ["O", "2a", 0.3046, 0, 0.1129], ["O", "2a", 0.3118, 0, 0.7448], ["O", "2a", 0.4021, 0, 0.9582], ["O", "2a", 0.4121, 0, 0.3053], ["O", "2a", 0.4176, 0, 0.6316], ["O", "2a", 0.5056, 0, 0.1572], ["O", "2a", 0.5058, 0, 0.8394], ["O", "2a", 0.5956, 0, 0.3608], ["O", "2a", 0.5973, 0, 0.696], ["O", "2a", 0.6045, 0, 0.0322], ["O", "2a", 0.7005, 0, 0.905], ["O", "2a", 0.703, 0, 0.2215], ["O", "2a", 0.713, 0, 0.5668], ["O", "2a", 0.9047, 0, 0.1359], ["O", "2a", 0.9077, 0, 0.7946], ["O", "2a", 0.9173, 0, 0.4664]], "relaxed_in": "r²SCAN", "starting_structure": "a calculated one from the Materials Project"}, "ground_state": {"method": "r²SCAN", "program": "dft", "energy_above_hull_meV_per_atom": 15, "magnetic_order": "antiferromagnetic"}, "notes_on_the_results": {"notes": ["By Löwdin's projections, Cu1's d orbitals hold 9.10 electrons, and dxy + dx²−y² − (dxz + dyz)/2 − dz² is −0.08, with z along the axis of Vzz; Cu2's d orbitals hold 9.29 electrons, and dxy + dx²−y² − (dxz + dyz)/2 − dz² is −0.51, with z along the axis of Vzz; Cu3's d orbitals hold 9.31 electrons, and dxy + dx²−y² − (dxz + dyz)/2 − dz² is −0.51, with z along the axis of Vzz. These counts move charge from anions to cations, so they compare only between sites with like neighbours, and to about 0.03 electron. A positive imbalance makes Vzz more positive, but uneven p orbitals, which aren't counted, often outweigh it.", "Where the asymmetry is near 1, Vzz's sign and axis say little.", "The remaining notes are on the crystal's structure and ground state.", "The crystal's relaxation began in space group P1 with 35 atoms in the primitive cell, and ended within 0.03 Å of the higher symmetry of space group Cm.", "Without a U, the gap in r²SCAN of a compound with moments on an open d shell can be several times too narrow."]}, "run_times": {"this_property": ["r²SCAN single point with electric field gradients (70 atoms, 60 k-points, spin-polarised): 16 min on 16 vCPUs (AMD EPYC).", "r²SCAN single point (70 atoms, 60 k-points, spin-polarised): 23 min on 16 vCPUs (AMD EPYC).", "Together these used 10 vCPU-hours."]}}